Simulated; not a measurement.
{"what": "The passage of one Hf atom through monolayer 1H-MoS₂ with one S vacancy in the upper face.", "series": ["Metals through monolayer 1H-MoS₂ with one S vacancy in the upper face (the metal changes)", "Hf through openings in monolayer 1H-MoS₂ (the opening changes)", "Hf through sheets with one chalcogen vacancy in the upper face (the sheet changes)"], "method": "Plane-wave PAW DFT in our DFT code, with a smooth cutoff about 450 eV, Gaussian smearing of 0.01 eV, a dipole correction and a search for lower electronic states at each minimum and top. Structures, and every value that names no other method, are from r²SCAN+rVV10 on Γ alone, at its own lattice constant. The values of HSE06+rVV10, rev-vdW-DF2, RPBE are single points at those structures, and not their own minima or saddles. HSE06's rVV10 has our DFT code's own fitted damping. RPBE has no dispersion. Each value under energies includes the change that r²SCAN+rVV10 gave on a Γ-centred 3×3 k-mesh. The periodic cell is neutral, with one guest, and the sheet free-standing, with no substrate, metal film or field. Energies are static, with no zero-point or thermal terms, and with collinear spin and no spin–orbit coupling.", "search": "The learned potential PET-MAD-S 1.6 proposed the structures: it dropped the atom on up to ten spots of each face (or of one, where they're alike) and put it at 16 random places in the sheet, all within 2.4 Å of the defect's middle, and relaxed 13 ways through, of which 3 had their minima relaxed in DFT. The minima and tops given here were then relaxed in r²SCAN+rVV10, with every atom free and the cell fixed, the tops by a climbing elastic band. The atom was also dropped into the widest channel in r²SCAN+rVV10 itself. The path is the lowest over all those hops, which may be joined through copies by symmetry. Hops that looked far lower than the highest weren't climbed. No path was tried on which the atom stays behind in place of one of the sheet's, so a lower route may exist.", "lab_check": "The barriers are unchecked, as we found no measured one for a metal's passage through a known opening. Against related measurements, mostly on supported sheets or bulk crystals, r²SCAN+rVV10 missed two of our marks. Taking a top under the free atom's energy plus 0.3 eV as passable, it gave 4 of 5 reported outcomes (3 of them inferred with DFT's help), but not the only one that was blocked, Au at bilayer silica. For K on graphene it gave a binding 46% (0.46 eV) stronger, and a height just over 7% lower, than those on graphite, against marks of 25% and 7%. It met our marks on 6 bond lengths in graphene's holes (1.2% off on average; 4 are EXAFS fits of N-doped carbon powders) and on adatoms' sites and magnetism (5 of 6 right, but not Co's site).", "known_errors": "The search can miss a lower path or minimum. A second one, with other random starts and twice the effort, moved 5 of 58 random cases' barriers by over 0.1 eV: one down by 0.4 eV (53%), and four up by 8 to 14%. Another learned potential led DFT to a barrier over 0.1 eV lower in 2 of 27 (by 4 to 5%), and to such a deeper minimum in 1 of 28 (by 7% of its binding). Cells about twice as large moved 10 barriers by 0.05 eV on average (1.5% of their mean, but 45% of the smallest), and their binding energies by up to 7%, though the cases that depend most on the k-mesh weren't among them. In 4 cases VASP, on the same structures, differed by up to 0.02 eV in the barrier (at most 8%) and up to 0.13 eV in the binding energy (29% of that one).", "definitions": "A minimum counts if the guest has pulled none of the sheet's atoms from its place and lies within 3.2 Å of the defect's axis, or else only where no other was found. A landing is the lowest such one that an atom dropped from that side relaxed into, which can lie within the sheet, or at which the proposed paths stopped at over 2.1 Å from the middle on that side, if the way from there has the same top. A barrier is the path's top over that landing, so it leaves out the energy to get away again afterwards. The binding energy is the free atom's and the empty sheet's, less that of the deepest minimum that counts, which needn't lie on the path. A height is over the sheet's middle plane, as that lies about the atom. The solid metal is hcp Hf.", "empty_sheet": {"cell": "Mo27S53", "unstrained_lattice_constant_A": 3.172, "faces_are_alike": false, "widest_straight_channel_radius_to_the_nuclei_A": 1.76, "cell_moment_muB": {"r²SCAN+rVV10": 0.0, "HSE06+rVV10": 0.0, "rev-vdW-DF2": 0.0, "RPBE": 0.0}, "highest_filled_and_lowest_empty_level_from_the_upper_vacuum_eV": {"r²SCAN+rVV10": [-6.08, -4.83], "HSE06+rVV10": [-6.37, -4.65]}, "about": "This is the lowest form that was found from starts near the plain cut. One whose atoms have hopped to other sites could be lower.", "largest_move_as_the_opening_relaxed_A": 0.1}, "free_atom_moment_muB": {"r²SCAN+rVV10": 2.0, "HSE06+rVV10": 2.0, "rev-vdW-DF2": 2.0, "RPBE": 2.0}, "outcome": "On the way from below the atom meets a trap, out of which it has to climb about 2.0 eV in r²SCAN+rVV10, more than the barrier from that side.", "energies": {"barrier_from_above_eV": {"r²SCAN+rVV10": 5.08, "HSE06+rVV10": 5.31, "rev-vdW-DF2": 4.99, "RPBE": 4.78}, "barrier_from_below_eV": {"r²SCAN+rVV10": 1.8, "HSE06+rVV10": 1.89, "rev-vdW-DF2": 1.51, "RPBE": 1.46}, "binding_energy_eV": {"r²SCAN+rVV10": 6.86, "HSE06+rVV10": 7.15, "rev-vdW-DF2": 6.61, "RPBE": 5.73}, "top_over_the_free_atom_eV": {"r²SCAN+rVV10": -1.78, "HSE06+rVV10": -1.84, "rev-vdW-DF2": -1.62, "RPBE": -0.95}, "deepest_minimum_over_the_solid_metal_eV": {"r²SCAN+rVV10": -0.18}, "top_over_the_solid_metal_eV": {"r²SCAN+rVV10": 4.9}, "deepest_minimum_over_an_adatom_on_the_perfect_sheet_eV": {"r²SCAN+rVV10": -4.07, "HSE06+rVV10": -4.52, "rev-vdW-DF2": -3.99, "RPBE": -3.79}, "top_over_an_adatom_on_the_perfect_sheet_eV": {"r²SCAN+rVV10": 1.01, "HSE06+rVV10": 0.79, "rev-vdW-DF2": 1.0, "RPBE": 0.99}}, "agreement": {"barrier_from_above": "The 4 functionals span 0.53 eV (10% of r²SCAN+rVV10's value), and agree on the sign.", "binding_energy": "The 4 functionals span 1.42 eV (21% of r²SCAN+rVV10's value), and agree on the sign.", "top_over_the_free_atom": "The 4 functionals span 0.89 eV (50% of r²SCAN+rVV10's value), and agree on the sign."}, "rates": {"about": "log₁₀ of the passages a second of an atom at the upper landing, by Arrhenius's law with an assumed, and not calculated, attempt frequency of 10¹³ per second. It leaves out getting away on the far side, and the atom's leaving by easier ways.", "at_100_C": {"r²SCAN+rVV10": -55.6, "HSE06+rVV10": -58.7, "rev-vdW-DF2": -54.4, "RPBE": -51.6, "spread_in_decades": 7.2}, "at_400_C": {"r²SCAN+rVV10": -25.0, "HSE06+rVV10": -26.8, "rev-vdW-DF2": -24.4, "RPBE": -22.8, "spread_in_decades": 4.0}}, "landing_from_above": {"height_A": 1.97, "nearest_neighbours_A": {"Mo": [2.69, 2.69, 2.7]}, "guest_hirshfeld_moment_muB": 0.0, "guest_bader_charge_e": 1.37, "largest_move_of_a_sheet_atom_A": 0.14, "cell_moment_muB": {"r²SCAN+rVV10": 0.0, "HSE06+rVV10": 0.0, "rev-vdW-DF2": 0.0, "RPBE": 0.0}, "highest_filled_and_lowest_empty_level_from_the_upper_vacuum_eV": {"r²SCAN+rVV10": [-5.56, -4.05], "HSE06+rVV10": [-5.87, -3.91]}}, "landing_from_below": {"height_A": -2.77, "nearest_neighbours_A": {"S": [2.31, 2.34, 2.34], "Mo": [3.25, 3.25, 3.34]}, "guest_hirshfeld_moment_muB": 0.99, "guest_bader_charge_e": 1.53, "largest_move_of_a_sheet_atom_A": 0.22, "cell_moment_muB": {"r²SCAN+rVV10": 4.0, "HSE06+rVV10": 4.0, "rev-vdW-DF2": 4.0, "RPBE": 4.0}, "highest_filled_and_lowest_empty_level_from_the_upper_vacuum_eV": {"r²SCAN+rVV10": [-5.22, -4.74], "HSE06+rVV10": [-5.41, -4.61]}}, "top_of_the_path": {"height_A": -1.78, "nearest_neighbours_A": {"S": [2.32, 2.38, 2.47, 2.9], "Mo": [2.58, 3.02, 3.16]}, "guest_hirshfeld_moment_muB": 0.01, "guest_bader_charge_e": 1.65, "sheet_bonds_opened": ["Mo–S from 2.37 to 4.18 Å", "Mo–S from 2.39 to 3.49 Å", "Mo–S from 2.43 to 3.25 Å"], "largest_move_of_a_sheet_atom_A": 1.04, "cell_moment_muB": {"r²SCAN+rVV10": 0.0, "HSE06+rVV10": 0.0, "rev-vdW-DF2": 0.0, "RPBE": 0.0}, "highest_filled_and_lowest_empty_level_from_the_upper_vacuum_eV": {"r²SCAN+rVV10": [-5.34, -4.86], "HSE06+rVV10": [-5.66, -4.73]}, "energy_of_bending_the_sheet_alone_eV": 7.67}, "path": {"about": "From above to below, in r²SCAN+rVV10, without the finer mesh. Energies count from the landing from above, and the images' include the smearing's entropy.", "steps": [{"minimum_eV": 0.0, "height_A": 1.97, "nearest_neighbours_A": {"Mo": [2.69, 2.69, 2.7]}}, {"hop": "climbed", "top_eV": 4.55, "images_height_A": [1.97, 1.72, 1.4, 1.06, 0.46, -0.01, -0.37, -0.3, -0.16], "images_eV": [0.0, 1.13, 3.21, 4.17, 4.55, 4.0, 3.57, 3.27, 2.51], "images_cell_moment_muB": [0.0, 0.0, 0.0, 2.0, 0.0, 0.0, 0.0, 0.0, 0.0]}, {"minimum_eV": 2.51, "height_A": -0.16, "nearest_neighbours_A": {"S": [2.44, 2.45, 2.45, 2.63], "Mo": [2.79, 3.07, 3.1, 3.11, 3.18, 3.31, 3.31]}}, {"hop": "climbed", "top_eV": 5.03, "images_height_A": [-0.16, -0.31, -0.27, -0.78, -1.28, -1.78, -1.98, -2.26], "images_eV": [2.51, 3.14, 3.55, 3.68, 4.53, 5.03, 3.61, 3.8], "images_cell_moment_muB": [0.0, 0.0, 0.0, 0.0, 0.0, 0.0, 0.0, 2.0], "its_dips_relaxed": [{"minimum_eV": 3.24, "height_A": -2.48, "nearest_neighbours_A": {"S": [2.3, 2.39, 2.41], "Mo": [2.65]}}]}, {"minimum_eV": 3.8, "height_A": -2.26, "nearest_neighbours_A": {"S": [2.28, 2.39, 2.48, 2.96], "Mo": [2.67, 3.0, 3.41]}}, {"hop": "climbed", "top_eV": 3.87, "images_height_A": [-2.26, -2.36, -2.52, -2.7, -2.77], "images_eV": [3.8, 3.83, 3.87, 3.47, 3.25], "images_cell_moment_muB": [2.0, 2.0, 2.0, 4.0, 4.0]}, {"minimum_eV": 3.25, "height_A": -2.77, "nearest_neighbours_A": {"S": [2.31, 2.34, 2.34], "Mo": [3.25, 3.25, 3.34]}}], "crosses_this_far_from_the_axis_A": 1.3, "higher_paths_tops_eV": [5.4, 5.58]}, "structures": {"about": "Cartesian positions in Å, from r²SCAN+rVV10, of the guest and of 24 of the sheet's atoms about its way.", "cell": [[14.276, 8.242, 0.0], [-14.276, 8.242, 0.0], [0.0, 0.0, 17.0]], "empty": ["Mo 3.14 -1.81 -0.03", "Mo 1.53 0.89 -0.08", "S 3.08 0.00 1.52", "S 3.16 0.02 -1.60", "S -4.75 2.74 1.57", "S -4.76 2.75 -1.54", "Mo -1.53 0.89 -0.08", "S 0.00 0.00 -1.65", "Mo -3.16 3.65 0.00", "S -1.54 2.67 1.52", "S -1.60 2.73 -1.60", "Mo 0.00 3.63 -0.03", "S 1.54 2.66 1.52", "S 1.60 2.73 -1.60", "Mo 3.16 3.65 0.00", "Mo -3.14 -1.81 -0.03", "S -1.54 -2.66 1.52", "S -1.56 -2.75 -1.60", "Mo 0.00 -1.77 -0.08", "S 1.54 -2.66 1.52", "S 1.56 -2.75 -1.60", "Mo -4.74 0.92 0.00", "S -3.08 0.00 1.52", "S -3.16 0.02 -1.60"], "landing_from_above": ["Hf -0.01 0.01 1.77", "Mo 3.17 -1.83 -0.06", "Mo 1.58 0.91 -0.21", "S 3.03 -0.01 1.50", "S 3.24 -0.04 -1.65", "S -4.72 2.73 1.57", "S -4.76 2.75 -1.54", "Mo -1.58 0.91 -0.21", "S 0.00 0.00 -1.77", "Mo -3.15 3.64 0.00", "S -1.50 2.63 1.50", "S -1.59 2.83 -1.65", "Mo 0.00 3.67 -0.06", "S 1.50 2.63 1.50", "S 1.59 2.83 -1.65", "Mo 3.15 3.64 0.00", "Mo -3.17 -1.83 -0.06", "S -1.52 -2.62 1.50", "S -1.65 -2.79 -1.65", "Mo 0.00 -1.82 -0.20", "S 1.52 -2.62 1.50", "S 1.65 -2.79 -1.65", "Mo -4.73 0.91 0.00", "S -3.03 -0.01 1.49", "S -3.24 -0.04 -1.65"], "landing_from_below": ["Hf 0.00 1.82 -2.91", "Mo 3.16 -1.84 -0.04", "Mo 1.60 0.93 -0.22", "S 3.04 0.01 1.47", "S 3.25 -0.03 -1.64", "S -4.74 2.74 1.57", "S -4.82 2.76 -1.54", "Mo -1.60 0.93 -0.22", "S 0.00 -0.15 -1.71", "Mo -3.22 3.69 -0.01", "S -1.54 2.67 1.42", "S -1.74 2.84 -1.73", "Mo 0.00 3.66 -0.12", "S 1.54 2.67 1.42", "S 1.74 2.84 -1.73", "Mo 3.22 3.69 -0.01", "Mo -3.16 -1.84 -0.04", "S -1.53 -2.67 1.51", "S -1.63 -2.83 -1.62", "Mo 0.00 -1.88 -0.16", "S 1.53 -2.67 1.51", "S 1.63 -2.83 -1.62", "Mo -4.75 0.91 0.00", "S -3.04 0.01 1.47", "S -3.25 -0.03 -1.64"], "top_of_the_path": ["Hf -0.96 1.11 -1.80", "Mo 3.22 -1.87 -0.08", "Mo 1.64 0.71 -0.32", "S 3.05 -0.04 1.45", "S 3.37 -0.05 -1.68", "S -4.76 2.80 1.58", "S -4.86 2.82 -1.58", "Mo -2.05 0.97 0.53", "S 0.62 -0.52 -2.31", "Mo -3.25 3.76 -0.05", "S -1.66 2.93 1.60", "S -1.76 3.34 -2.01", "Mo -0.12 3.67 -0.15", "S 1.44 2.53 1.31", "S 1.48 2.68 -1.74", "Mo 3.10 3.61 -0.09", "Mo -3.09 -1.84 0.07", "S -1.38 -2.71 1.45", "S -1.59 -2.79 -1.61", "Mo 0.12 -1.85 -0.26", "S 1.57 -2.67 1.46", "S 1.70 -2.95 -1.63", "Mo -4.76 1.06 -0.05", "S -2.81 -0.38 2.12", "S -3.16 0.03 -1.46"]}, "run_times": ["relaxation with r²SCAN+rVV10 in our DFT code (3 atoms): 6 s on 8 vCPUs (AMD EPYC).", "starting structures, relaxed by the learned potential PET-MAD-S 1.6 (80 atoms): 50 s on 4 vCPUs (AMD EPYC).", "r²SCAN+rVV10 relaxations in our DFT code, with searches for lower electronic states, 27 runs (80 to 81 atoms): 90 to 1,880 s each on 16 vCPUs (AMD EPYC, Intel Xeon).", "a search for resting places and paths, by the learned potential PET-MAD-S 1.6 (81 atoms): 1,595 s on 8 vCPUs (AMD EPYC).", "r²SCAN+rVV10 climbing elastic band in our DFT code, with a search for lower electronic states at its top, 7 runs (81 atoms): 717 to 2,746 s each on 16 vCPUs (AMD EPYC).", "single points in our DFT code, with searches for lower electronic states, by r²SCAN+rVV10, rev-vdW-DF2, RPBE, 5 runs (1 to 81 atoms): 75 to 1,224 s each on 16 vCPUs (AMD EPYC).", "HSE06+rVV10 single point in our DFT code, started from r²SCAN+rVV10's, with searches for lower electronic states, 5 runs (1 to 81 atoms): 18 to 67 s each on one H200.", "single points in our DFT code, with searches for lower electronic states, by r²SCAN+rVV10 (80 atoms): 317 s on 16 vCPUs (AMD EPYC).", "r²SCAN+rVV10 relaxation of the solid metal in our DFT code (2 atoms): 29 s on 8 vCPUs (AMD EPYC)."]}